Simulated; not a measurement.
{"material": "amorphous Hf₀.₆Zn₀.₄O₀.₉₇N₀.₄₂ on Si", "family": "amorphous insulators on silicon, germanium and other cubic channels", "design": {"channel": "Si", "host": "Hf", "guest": "Zn", "share": 0.4, "nitrogen": 0.3}, "what": "one periodic stack of amorphous Hf₀.₆Zn₀.₄O₀.₉₇N₀.₄₂ and Si(001), with two interfaces", "formula": "Hf32Zn21N26O62Si88", "method": "A stack is periodic, with two abrupt interfaces on Si(001), and has no native oxide, interlayer, hydrogen or fixed charge. The insulator has just enough extra anions to take the electrons of the faces' cut bonds. The insulator was melted and quenched between the faces by the learned potential PET-MAD, with every mass set to 25 u, under restraints that keep the channel whole, its back bonds free of anions, the anions apart and the film unpolarised. Then r²SCAN relaxed it for up to about eight steps at one k-point, with the channel's inner planes held, and lined up the two sides by the potentials at their atoms. The insulator's edges are medians over 6 cells of the glass alone, which PET-MAD quenched and r²SCAN relaxed. They are from PBE0 with 1/ε∞ of exact exchange, in one snapshot of PET-MAD's zero-point and 300 K vibrations. The channel's edges are HSE06's at r²SCAN's lattice, with the valence edge raised as spin–orbit coupling raises r²SCAN's. The code is our DFT code, but for the channel's lattice and spin–orbit shift and the glass's ε∞, which are VASP's.", "check_against_measurements": {"summary": "This method failed its check, against internal photoemission from one group on 12 channels and photoemission from seven groups on silicon. Between channels, a change in the insulator's conduction edge over the channel's valence edge was 0.68 eV off (root mean square), where 0.5 was allowed and predicting no change gives 0.70. A change of insulator was 0.69 eV off for electrons, against 0.64, and 0.87 for holes, against 0.92. Without silica, both were about twice as far off as predicting no change. Against internal photoemission, the conduction edges of insulators other than silica lay 0.5 eV too low on silicon, on average, and 0.5 eV too high on germanium. Barriers for holes were 0.7 eV too high on average, and Al₂O₃'s and HfO₂'s on silicon 0.9 to 2.3 eV too high. Nine of the alloy channels weren't compared, SiGe among them. The channel's gap, which the barrier for electrons subtracts, is unchecked, as are the density, the permittivity and the bonds.", "properties": {}}, "caveats": ["The potential feels no long-range field, and it sets where the ions near the interface end up, and so the interface's dipole. Melting eight pairs again in r²SCAN moved their mean barriers by up to 0.7 eV, and the standard errors leave that out.", "A stack has a gap if r²SCAN gives it over 0.3 eV at its one k-point. The others are averaged in, and the mean is unsound if they are the majority.", "By our own rule, a cell is partly crystallised if its cations' strongest Bragg peak is over half a perfect crystal's. Glassy ones have 0.15 to 0.4 of it, and some lie between.", "The hybrid's gaps of these glasses can miss those of real films by about 2 eV either way. Silica's is 9.9 eV against a measured 8.9 (Afanas'ev and Stesmans, 2000)."], "against_photoemission": "This very pair wasn't compared. In the check's HfO₂ on Si, the insulator's conduction edge over the channel's valence edge is 0.65 eV below the median of 3 series of measurements (whose values span 0.1 eV), and the barrier for holes is 1.12 eV above the median of 6 series of measurements (whose values span 0.6 eV). In the check's Hf₀.₇Si₀.₃O₂ on Si, the insulator's conduction edge over the channel's valence edge is 0.37 eV below the median of 2 series of measurements (whose values span 0.5 eV), and the barrier for holes is 1.20 eV above the median of 2 series of measurements (whose values span 0.6 eV). In the check's Hf₀.₉Si₀.₁O₂ on Si, the insulator's conduction edge over the channel's valence edge is 0.25 eV below one group's measured value, and the barrier for holes is 0.63 eV above one group's measured value. Nitrogen moves the valence edge, and this design may miss by another amount.", "this_stack": {"electron_barrier_ev": 1.187, "hole_barrier_ev": 1.557, "r2scan_gap_at_one_k_point_ev": 0.154}, "mean_of_all_stacks": {"electron_barrier_ev": 0.796, "hole_barrier_ev": 1.948, "percent_with_a_gap": 60.0}, "partly_crystallised": false, "strongest_bragg_peak_of_the_cations": 0.189, "mean_atom_of_the_channel_faces": {"bonds_to_insulator_anions": 2.0, "bonds_to_insulator_cations": 0.188, "bonds_along_the_face": 0.0, "share_with_under_four_bonds": 0.0}, "largest_force_left_ev_angstrom": 0.291, "quench_ps": 14.4, "structure_from_learned_potential": {"lattice_angstrom": [[10.88, 0.0, 0.0], [0.0, 10.88, 0.0], [0.0, 0.0, 31.839]], "sites_fractional": [["Si", 0.9621, 0.9743, 0.4292], ["Si", 0.2632, 0.2529, 0.4359], ["Si", 0.9709, 0.4787, 0.43], ["Si", 0.2533, 0.7843, 0.426], ["Si", 0.481, 0.9717, 0.4232], ["Si", 0.7706, 0.264, 0.4274], ["Si", 0.4677, 0.4625, 0.4356], ["Si", 0.7676, 0.7607, 0.428], ["Si", 0.1241, 0.3682, 0.3906], ["Si", 0.3715, 0.1255, 0.3857], ["Si", 0.1155, 0.8859, 0.3824], ["Si", 0.3642, 0.6161, 0.3918], ["Si", 0.6175, 0.3722, 0.3879], ["Si", 0.8719, 0.1229, 0.3836], ["Si", 0.6293, 0.8684, 0.384], ["Si", 0.8672, 0.6163, 0.3837], ["Si", 0.0039, 0.2478, 0.3434], ["Si", 0.2491, 0.0035, 0.3411], ["Si", 0.996, 0.7462, 0.3424], ["Si", 0.2445, 0.4963, 0.345], ["Si", 0.4991, 0.248, 0.3429], ["Si", 0.747, 0.9989, 0.3412], ["Si", 0.4953, 0.7409, 0.3447], ["Si", 0.7414, 0.494, 0.3422], ["Si", 0.125, 0.125, 0.299], ["Si", 0.375, 0.375, 0.299], ["Si", 0.125, 0.625, 0.299], ["Si", 0.375, 0.875, 0.299], ["Si", 0.625, 0.125, 0.299], ["Si", 0.875, 0.375, 0.299], ["Si", 0.625, 0.625, 0.299], ["Si", 0.875, 0.875, 0.299], ["Si", 0.0, 0.0, 0.2563], ["Si", 0.25, 0.25, 0.2563], ["Si", 0.0, 0.5, 0.2563], ["Si", 0.25, 0.75, 0.2563], ["Si", 0.5, 0.0, 0.2563], ["Si", 0.75, 0.25, 0.2563], ["Si", 0.5, 0.5, 0.2563], ["Si", 0.75, 0.75, 0.2563], ["Si", 0.125, 0.375, 0.2136], ["Si", 0.375, 0.125, 0.2136], ["Si", 0.125, 0.875, 0.2136], ["Si", 0.375, 0.625, 0.2136], ["Si", 0.625, 0.375, 0.2136], ["Si", 0.875, 0.125, 0.2136], ["Si", 0.625, 0.875, 0.2136], ["Si", 0.875, 0.625, 0.2136], ["Si", 0.0, 0.25, 0.1709], ["Si", 0.25, 0.0, 0.1709], ["Si", 0.0, 0.75, 0.1709], ["Si", 0.25, 0.5, 0.1709], ["Si", 0.5, 0.25, 0.1709], ["Si", 0.75, 0.0, 0.1709], ["Si", 0.5, 0.75, 0.1709], ["Si", 0.75, 0.5, 0.1709], ["Si", 0.125, 0.125, 0.1281], ["Si", 0.375, 0.375, 0.1281], ["Si", 0.125, 0.625, 0.1281], ["Si", 0.375, 0.875, 0.1281], ["Si", 0.625, 0.125, 0.1281], ["Si", 0.875, 0.375, 0.1281], ["Si", 0.625, 0.625, 0.1281], ["Si", 0.875, 0.875, 0.1281], ["Si", 0.0006, 0.0042, 0.0868], ["Si", 0.2444, 0.2572, 0.0837], ["Si", 0.9955, 0.5047, 0.0877], ["Si", 0.2447, 0.756, 0.0855], ["Si", 0.5077, 0.9957, 0.0839], ["Si", 0.7452, 0.2488, 0.0831], ["Si", 0.4934, 0.5021, 0.0832], ["Si", 0.7446, 0.7532, 0.0834], ["Si", 0.1151, 0.3926, 0.042], ["Si", 0.3748, 0.1236, 0.0459], ["Si", 0.1226, 0.8863, 0.0426], ["Si", 0.3623, 0.6306, 0.0416], ["Si", 0.6112, 0.3709, 0.0394], ["Si", 0.88, 0.121, 0.0423], ["Si", 0.6346, 0.879, 0.0345], ["Si", 0.8713, 0.6225, 0.0439], ["Si", 0.9725, 0.2791, 0.002], ["Si", 0.2699, 0.996, 0.9988], ["Si", 0.9974, 0.7538, 0.0036], ["Si", 0.202, 0.551, 0.9961], ["Si", 0.4898, 0.2279, 0.9957], ["Si", 0.815, 0.9695, 0.9912], ["Si", 0.4654, 0.7745, 0.9991], ["Si", 0.7565, 0.4843, 0.0003], ["Hf", 0.5675, 0.1436, 0.6447], ["N", 0.3744, 0.3483, 0.4577], ["O", 0.6645, 0.86, 0.9269], ["O", 0.7764, 0.4195, 0.7357], ["O", 0.4353, 0.7696, 0.6217], ["O", 0.5546, 0.9983, 0.6014], ["O", 0.0079, 0.9181, 0.6602], ["O", 0.18, 0.2969, 0.7891], ["Hf", 0.0694, 0.325, 0.8398], ["N", 0.3833, 0.7959, 0.8002], ["Zn", 0.8148, 0.6522, 0.5915], ["Zn", 0.9312, 0.3878, 0.9249], ["O", 0.6234, 0.2369, 0.7029], ["Zn", 0.3865, 0.7338, 0.8665], ["O", 0.5167, 0.7865, 0.5411], ["Hf", 0.8911, 0.2583, 0.5907], ["Zn", 0.9047, 0.77, 0.6646], ["N", 0.6346, 0.68, 0.7695], ["N", 0.0999, 0.8728, 0.5574], ["O", 0.8751, 0.1436, 0.7075], ["O", 0.0128, 0.9807, 0.8846], ["O", 0.5379, 0.6484, 0.8658], ["Zn", 0.7144, 0.8287, 0.7657], ["Zn", 0.3756, 0.1135, 0.4934], ["O", 0.382, 0.2818, 0.966], ["Hf", 0.2725, 0.0045, 0.6789], ["O", 0.86, 0.6247, 0.8065], ["Zn", 0.0836, 0.7125, 0.5835], ["O", 0.2177, 0.2284, 0.8826], ["N", 0.0697, 0.4754, 0.7216], ["Hf", 0.1156, 0.8652, 0.8489], ["O", 0.9143, 0.3653, 0.804], ["Hf", 0.1667, 0.9662, 0.507], ["N", 0.8098, 0.0545, 0.9451], ["O", 0.0133, 0.3572, 0.5502], ["O", 0.2992, 0.3628, 0.5541], ["Zn", 0.0279, 0.0524, 0.7065], ["N", 0.2113, 0.1649, 0.4782], ["N", 0.0467, 0.2448, 0.956], ["O", 0.6957, 0.7077, 0.469], ["Hf", 0.0701, 0.4974, 0.6588], ["O", 0.7899, 0.7007, 0.8836], ["O", 0.7348, 0.2281, 0.6285], ["O", 0.6413, 0.4225, 0.8139], ["O", 0.3723, 0.8713, 0.4338], ["O", 0.6849, 0.2218, 0.8931], ["O", 0.5673, 0.7027, 0.6821], ["O", 0.2452, 0.0646, 0.9532], ["Hf", 0.6327, 0.6788, 0.9191], ["N", 0.0042, 0.5536, 0.4771], ["Hf", 0.3576, 0.6733, 0.6744], ["Hf", 0.0785, 0.0023, 0.6057], ["Zn", 0.0058, 0.7242, 0.4696], ["N", 0.3392, 0.9612, 0.5295], ["O", 0.1815, 0.1405, 0.572], ["Hf", 0.4505, 0.6208, 0.7775], ["O", 0.1008, 0.7962, 0.7919], ["O", 0.5442, 0.495, 0.5619], ["Hf", 0.209, 0.4766, 0.7688], ["O", 0.3538, 0.5013, 0.8084], ["Zn", 0.751, 0.0219, 0.7234], ["Hf", 0.2897, 0.0463, 0.8903], ["Zn", 0.7456, 0.0244, 0.8037], ["N", 0.2669, 0.8429, 0.8909], ["O", 0.1746, 0.8039, 0.4715], ["Zn", 0.8093, 0.9343, 0.582], ["Hf", 0.925, 0.5122, 0.7607], ["Hf", 0.8702, 0.862, 0.9053], ["O", 0.3695, 0.8872, 0.9889], ["O", 0.9363, 0.2262, 0.8671], ["O", 0.7587, 0.9712, 0.8617], ["O", 0.1905, 0.6404, 0.6535], ["O", 0.2265, 0.0228, 0.8315], ["Hf", 0.6759, 0.5856, 0.7127], ["Hf", 0.6095, 0.6355, 0.5172], ["Zn", 0.6792, 0.5994, 0.823], ["Hf", 0.4585, 0.3598, 0.5213], ["N", 0.1095, 0.6688, 0.979], ["O", 0.3887, 0.1346, 0.6666], ["Hf", 0.5792, 0.3143, 0.7617], ["N", 0.1855, 0.0113, 0.7368], ["N", 0.905, 0.8468, 0.9726], ["Hf", 0.9415, 0.5886, 0.8609], ["Hf", 0.5977, 0.8437, 0.6409], ["N", 0.4716, 0.0472, 0.8708], ["Hf", 0.7676, 0.3089, 0.8433], ["N", 0.0199, 0.7409, 0.886], ["O", 0.6952, 0.4664, 0.6591], ["O", 0.5067, 0.1837, 0.5276], ["N", 0.5297, 0.5073, 0.4822], ["N", 0.3006, 0.6356, 0.7376], ["Zn", 0.2855, 0.5093, 0.5923], ["Hf", 0.2189, 0.3052, 0.9395], ["Zn", 0.2518, 0.138, 0.7753], ["O", 0.6301, 0.9844, 0.6803], ["Zn", 0.1582, 0.2699, 0.5259], ["O", 0.3496, 0.8489, 0.6998], ["O", 0.779, 0.567, 0.5417], ["O", 0.2526, 0.9238, 0.6215], ["O", 0.5213, 0.0143, 0.4699], ["Hf", 0.7974, 0.3027, 0.6851], ["N", 0.474, 0.2754, 0.6112], ["N", 0.8933, 0.8408, 0.4447], ["N", 0.681, 0.1867, 0.8003], ["O", 0.793, 0.2791, 0.5385], ["O", 0.483, 0.7054, 0.9547], ["O", 0.8555, 0.6494, 0.711], ["Zn", 0.4321, 0.9343, 0.8271], ["Hf", 0.3276, 0.8212, 0.5728], ["Zn", 0.1599, 0.7414, 0.9272], ["O", 0.149, 0.1295, 0.6517], ["O", 0.9724, 0.6227, 0.6192], ["O", 0.5262, 0.4811, 0.7359], ["O", 0.73, 0.1669, 0.4638], ["N", 0.9209, 0.0822, 0.5788], ["N", 0.8686, 0.3686, 0.4512], ["N", 0.7698, 0.7994, 0.6198], ["Hf", 0.8317, 0.1035, 0.5104], ["O", 0.8171, 0.4595, 0.8821], ["Hf", 0.6453, 0.0393, 0.9064], ["O", 0.4093, 0.5208, 0.6416], ["Zn", 0.5194, 0.1594, 0.8269], ["Zn", 0.7404, 0.2314, 0.9541], ["Hf", 0.2821, 0.235, 0.615], ["Zn", 0.9652, 0.1241, 0.9177], ["Hf", 0.8911, 0.4418, 0.5113], ["O", 0.4281, 0.2195, 0.7783], ["O", 0.5817, 0.1433, 0.9671], ["O", 0.9368, 0.3576, 0.6454], ["Hf", 0.552, 0.4367, 0.6204], ["O", 0.0798, 0.5223, 0.8091], ["N", 0.845, 0.3621, 0.98], ["O", 0.9876, 0.0377, 0.4776], ["O", 0.1947, 0.3879, 0.6311], ["Hf", 0.2475, 0.8205, 0.7566], ["O", 0.0627, 0.449, 0.887], ["O", 0.2393, 0.4818, 0.9525], ["N", 0.7299, 0.9675, 0.5294], ["O", 0.2468, 0.657, 0.565], ["Hf", 0.5474, 0.981, 0.5337], ["O", 0.7011, 0.5621, 0.9615]]}, "structure_after_r2scan": {"lattice_angstrom": [[10.88, 0.0, 0.0], [0.0, 10.88, 0.0], [0.0, 0.0, 31.839]], "sites_fractional": [["Si", 0.9687, 0.9764, 0.4295], ["Si", 0.2721, 0.2534, 0.4383], ["Si", 0.9757, 0.4815, 0.4297], ["Si", 0.258, 0.7865, 0.4263], ["Si", 0.4869, 0.9733, 0.4246], ["Si", 0.7786, 0.2653, 0.429], ["Si", 0.474, 0.4658, 0.4375], ["Si", 0.7713, 0.7614, 0.4281], ["Si", 0.1294, 0.3679, 0.3906], ["Si", 0.3762, 0.1267, 0.3861], ["Si", 0.1187, 0.8866, 0.3822], ["Si", 0.3687, 0.6173, 0.3921], ["Si", 0.6219, 0.3728, 0.3893], ["Si", 0.8764, 0.1241, 0.3836], ["Si", 0.6313, 0.8687, 0.3836], ["Si", 0.8707, 0.6179, 0.3828], ["Si", 0.0059, 0.2499, 0.3435], ["Si", 0.2519, 0.0054, 0.3418], ["Si", 0.9983, 0.748, 0.3423], ["Si", 0.2476, 0.4974, 0.3453], ["Si", 0.5019, 0.2504, 0.3436], ["Si", 0.7495, 0.0003, 0.3418], ["Si", 0.496, 0.7422, 0.3448], ["Si", 0.7432, 0.4943, 0.3426], ["Si", 0.125, 0.125, 0.299], ["Si", 0.375, 0.375, 0.299], ["Si", 0.125, 0.625, 0.299], ["Si", 0.375, 0.875, 0.299], ["Si", 0.625, 0.125, 0.299], ["Si", 0.875, 0.375, 0.299], ["Si", 0.625, 0.625, 0.299], ["Si", 0.875, 0.875, 0.299], ["Si", 0.0, 0.0, 0.2563], ["Si", 0.25, 0.25, 0.2563], ["Si", 0.0, 0.5, 0.2563], ["Si", 0.25, 0.75, 0.2563], ["Si", 0.5, 0.0, 0.2563], ["Si", 0.75, 0.25, 0.2563], ["Si", 0.5, 0.5, 0.2563], ["Si", 0.75, 0.75, 0.2563], ["Si", 0.125, 0.375, 0.2136], ["Si", 0.375, 0.125, 0.2136], ["Si", 0.125, 0.875, 0.2136], ["Si", 0.375, 0.625, 0.2136], ["Si", 0.625, 0.375, 0.2136], ["Si", 0.875, 0.125, 0.2136], ["Si", 0.625, 0.875, 0.2136], ["Si", 0.875, 0.625, 0.2136], ["Si", 0.0, 0.25, 0.1709], ["Si", 0.25, 0.0, 0.1709], ["Si", 0.0, 0.75, 0.1709], ["Si", 0.25, 0.5, 0.1709], ["Si", 0.5, 0.25, 0.1709], ["Si", 0.75, 0.0, 0.1709], ["Si", 0.5, 0.75, 0.1709], ["Si", 0.75, 0.5, 0.1709], ["Si", 0.125, 0.125, 0.1281], ["Si", 0.375, 0.375, 0.1281], ["Si", 0.125, 0.625, 0.1281], ["Si", 0.375, 0.875, 0.1281], ["Si", 0.625, 0.125, 0.1281], ["Si", 0.875, 0.375, 0.1281], ["Si", 0.625, 0.625, 0.1281], ["Si", 0.875, 0.875, 0.1281], ["Si", 0.0028, 0.0027, 0.0872], ["Si", 0.2476, 0.255, 0.0836], ["Si", 0.9984, 0.5026, 0.0872], ["Si", 0.2477, 0.7546, 0.0862], ["Si", 0.5085, 0.9953, 0.0832], ["Si", 0.7452, 0.2479, 0.0823], ["Si", 0.4963, 0.4995, 0.0835], ["Si", 0.7463, 0.7512, 0.0837], ["Si", 0.1239, 0.3931, 0.0413], ["Si", 0.3753, 0.1221, 0.044], ["Si", 0.1241, 0.8824, 0.0437], ["Si", 0.3693, 0.6311, 0.0427], ["Si", 0.6098, 0.3698, 0.0375], ["Si", 0.8853, 0.1212, 0.042], ["Si", 0.6397, 0.8778, 0.0337], ["Si", 0.8714, 0.6194, 0.0442], ["Si", 0.981, 0.279, 0.0022], ["Si", 0.2708, 0.9868, 0.9995], ["Si", 0.9984, 0.7506, 0.0053], ["Si", 0.2133, 0.5571, 0.9973], ["Si", 0.485, 0.2284, 0.9926], ["Si", 0.8213, 0.9666, 0.9921], ["Si", 0.4727, 0.7714, 0.9991], ["Si", 0.7594, 0.4822, 0.0003], ["Hf", 0.5837, 0.1436, 0.6466], ["N", 0.3824, 0.3509, 0.458], ["O", 0.6765, 0.8531, 0.9257], ["O", 0.8016, 0.4207, 0.7362], ["O", 0.4559, 0.7704, 0.6248], ["O", 0.5714, 0.9994, 0.6029], ["O", 0.0224, 0.9215, 0.6616], ["O", 0.2011, 0.2905, 0.7891], ["Hf", 0.0939, 0.317, 0.84], ["N", 0.4139, 0.808, 0.7979], ["Zn", 0.8342, 0.6529, 0.594], ["Zn", 0.9402, 0.3834, 0.9261], ["O", 0.6415, 0.238, 0.7049], ["Zn", 0.3971, 0.7279, 0.8986], ["O", 0.5323, 0.7866, 0.543], ["Hf", 0.9047, 0.2646, 0.5918], ["Zn", 0.9217, 0.772, 0.667], ["N", 0.6624, 0.6767, 0.7738], ["N", 0.1053, 0.8755, 0.5586], ["O", 0.8907, 0.145, 0.7089], ["O", 0.0144, 0.9763, 0.8855], ["O", 0.5313, 0.6566, 0.8666], ["Zn", 0.7294, 0.8315, 0.7694], ["Zn", 0.3822, 0.1132, 0.4982], ["O", 0.3762, 0.2761, 0.9612], ["Hf", 0.2885, 0.0009, 0.6807], ["O", 0.9022, 0.6261, 0.8062], ["Zn", 0.1004, 0.7171, 0.5856], ["O", 0.2329, 0.235, 0.8827], ["N", 0.0998, 0.4747, 0.7236], ["Hf", 0.1303, 0.8686, 0.8514], ["O", 0.9384, 0.3606, 0.8031], ["Hf", 0.1775, 0.9634, 0.5089], ["N", 0.8181, 0.0532, 0.9464], ["O", 0.0272, 0.3636, 0.551], ["O", 0.3147, 0.3676, 0.5555], ["Zn", 0.0441, 0.0545, 0.7094], ["N", 0.2203, 0.1656, 0.4804], ["N", 0.0556, 0.2512, 0.9551], ["O", 0.7038, 0.707, 0.4694], ["Hf", 0.0906, 0.4994, 0.6615], ["O", 0.7987, 0.6914, 0.8789], ["O", 0.7453, 0.2389, 0.6285], ["O", 0.6682, 0.423, 0.8152], ["O", 0.3753, 0.8756, 0.4335], ["O", 0.7056, 0.2178, 0.8923], ["O", 0.592, 0.7067, 0.6855], ["O", 0.2388, 0.0474, 0.9537], ["Hf", 0.648, 0.6744, 0.9164], ["N", 0.0125, 0.5568, 0.4756], ["Hf", 0.3857, 0.6667, 0.6802], ["Hf", 0.0914, 0.0065, 0.608], ["Zn", 0.01, 0.728, 0.4693], ["N", 0.3517, 0.9568, 0.5307], ["O", 0.1985, 0.1432, 0.5741], ["Hf", 0.4793, 0.6286, 0.7906], ["O", 0.1294, 0.7903, 0.796], ["O", 0.567, 0.4908, 0.5627], ["Hf", 0.2418, 0.4717, 0.7716], ["O", 0.3865, 0.4827, 0.8094], ["Zn", 0.7539, 0.0423, 0.7293], ["Hf", 0.3006, 0.0574, 0.8935], ["Zn", 0.7668, 0.0223, 0.8068], ["N", 0.2752, 0.8492, 0.8939], ["O", 0.1807, 0.8046, 0.4715], ["Zn", 0.8278, 0.9355, 0.5827], ["Hf", 0.9533, 0.5075, 0.7613], ["Hf", 0.8791, 0.8569, 0.9055], ["O", 0.3744, 0.8813, 0.9887], ["O", 0.9573, 0.2187, 0.8654], ["O", 0.7667, 0.9664, 0.8627], ["O", 0.2185, 0.6349, 0.6578], ["O", 0.2304, 0.0286, 0.8358], ["Hf", 0.697, 0.5851, 0.7158], ["Hf", 0.623, 0.636, 0.5191], ["Zn", 0.7281, 0.5971, 0.8242], ["Hf", 0.4727, 0.3609, 0.5239], ["N", 0.1106, 0.6659, 0.9805], ["O", 0.4059, 0.1309, 0.6679], ["Hf", 0.593, 0.3173, 0.7647], ["N", 0.2011, 0.0082, 0.7381], ["N", 0.9086, 0.8426, 0.973], ["Hf", 0.9769, 0.5822, 0.8611], ["Hf", 0.6171, 0.8464, 0.6438], ["N", 0.483, 0.0475, 0.8741], ["Hf", 0.7916, 0.3021, 0.8431], ["N", 0.0311, 0.7388, 0.8879], ["O", 0.7156, 0.471, 0.6606], ["O", 0.5194, 0.1835, 0.5282], ["N", 0.5375, 0.5109, 0.4837], ["N", 0.3324, 0.6334, 0.7434], ["Zn", 0.3046, 0.5123, 0.5966], ["Hf", 0.2178, 0.3343, 0.9359], ["Zn", 0.2704, 0.1295, 0.778], ["O", 0.6496, 0.988, 0.6827], ["Zn", 0.1728, 0.2737, 0.5288], ["O", 0.3652, 0.8452, 0.7003], ["O", 0.7967, 0.5724, 0.5424], ["O", 0.2651, 0.924, 0.6223], ["O", 0.5325, 0.0125, 0.4707], ["Hf", 0.8151, 0.3052, 0.6866], ["N", 0.4885, 0.2745, 0.6123], ["N", 0.8966, 0.8436, 0.4427], ["N", 0.7001, 0.1827, 0.7992], ["O", 0.8082, 0.2848, 0.5387], ["O", 0.4901, 0.7047, 0.9527], ["O", 0.8794, 0.6462, 0.7113], ["Zn", 0.4508, 0.9089, 0.8403], ["Hf", 0.3483, 0.8201, 0.5763], ["Zn", 0.163, 0.7506, 0.9312], ["O", 0.1654, 0.1296, 0.6541], ["O", 0.9931, 0.6246, 0.6211], ["O", 0.5502, 0.4829, 0.738], ["O", 0.7434, 0.1673, 0.4655], ["N", 0.9358, 0.089, 0.5792], ["N", 0.875, 0.3732, 0.4507], ["N", 0.7874, 0.8018, 0.6211], ["Hf", 0.8463, 0.105, 0.5122], ["O", 0.8474, 0.4548, 0.8805], ["Hf", 0.656, 0.0398, 0.9085], ["O", 0.4367, 0.522, 0.6421], ["Zn", 0.5373, 0.1465, 0.8271], ["Zn", 0.7484, 0.229, 0.9563], ["Hf", 0.2976, 0.2342, 0.6181], ["Zn", 0.9764, 0.1216, 0.9192], ["Hf", 0.9039, 0.4451, 0.5124], ["O", 0.4463, 0.2141, 0.7795], ["O", 0.5825, 0.1469, 0.9643], ["O", 0.9549, 0.3587, 0.6467], ["Hf", 0.576, 0.4317, 0.6214], ["O", 0.1113, 0.512, 0.8125], ["N", 0.851, 0.3608, 0.9811], ["O", 0.9972, 0.0367, 0.4774], ["O", 0.214, 0.3889, 0.6336], ["Hf", 0.2731, 0.8164, 0.7591], ["O", 0.0942, 0.44, 0.8899], ["O", 0.2672, 0.5038, 0.9529], ["N", 0.7448, 0.9676, 0.53], ["O", 0.263, 0.6596, 0.5683], ["Hf", 0.5622, 0.982, 0.5347], ["O", 0.7088, 0.5575, 0.9595]]}, "definitions": "The barrier for holes is the channel's valence edge less the insulator's, and that for electrons is the insulator's conduction edge less the channel's. By our own rule, the glass's valence edge passes over one filled level for every 20 anions, which in oxides usually puts it 0.2 to 0.7 eV under the highest, and with nitrogen can put it further. Its conduction edge passes over up to as many empty levels that are spread over fewer than ten atoms.", "run_times": ["r²SCAN and HSE06 on the channel's crystal in our DFT code (8 atoms): 26 s on 16 vCPUs (Intel Xeon).", "melt, quench and vibrations of the glass with PET-MAD, 6 runs (115 atoms): 2,425 to 2,630 s each on 4 vCPUs (AMD EPYC).", "r²SCAN relaxation of the glass in our DFT code, 6 runs (115 atoms): 299 to 652 s each on 16 vCPUs (AMD EPYC, Intel Xeon).", "levels of the glass in our DFT code, once with HSE06 and twice with dielectric-dependent PBE0, 6 runs (115 atoms): 598 to 2,088 s each on 16 vCPUs (AMD EPYC, Intel Xeon).", "melt and quench of the insulator on the channel with PET-MAD, 10 runs (229 atoms): 528 to 1,390 s each on 16 vCPUs (AMD EPYC, Intel Xeon).", "r²SCAN relaxation of the stack in our DFT code, 10 runs (229 atoms): 184 to 527 s each on 16 vCPUs (AMD EPYC, Intel Xeon)."]}